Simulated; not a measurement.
{"formula": "Ba2Au2Sb", "space_group": "C2/m", "property": "Mössbauer parameters", "of": {"nucleus": "197Au"}, "method": {"name": "r²SCAN+rVV10", "program": "dft", "known_error": "Those of linear gold(I) were 11 to 38% too small, and those of square-planar gold(III) up to 1.9 mm/s off, most of all where the measured one is near zero."}, "notes": ["Spin–orbit coupling is left out, which can move the gradients at and beside Au and Sb. In our tests it moved some heavy elements' by next to nothing, and Bi's in Bi₂Se₃ by over half.", "The line was fitted to shifts from −1.47 to +2.45 mm/s, so one outside that range may be further off."], "structure": {"cell": {"a": 12.198, "b": 4.697, "c": 12.803, "beta": 118.35}, "sites": [["Ba", "4i", 0.0931, 0, 0.3979], ["Ba", "4i", 0.3093, 0, 0.8657], ["Au", "4i", 0.0375, 0, 0.914], ["Au", "4i", 0.3728, 0, 0.3928], ["Sb", "4i", 0.4259, 0, 0.1822]], "relaxed_in": "r²SCAN+rVV10", "starting_structure": "a calculated one from the Alexandria database"}, "values": {"sites": {"Au1": {"isomer_shift_mm_per_s": null, "quadrupole_splitting_mm_per_s": 5.3, "Vzz_1e21_V_per_m2": 49.9, "asymmetry": 0.1, "Vzz_axis": "at 90° to its shortest bond (to Au)"}, "Au2": {"isomer_shift_mm_per_s": null, "quadrupole_splitting_mm_per_s": -2.88, "Vzz_1e21_V_per_m2": -25.1, "asymmetry": 0.71, "Vzz_axis": "towards a neighbouring Sb"}}}, "ground_state": {"method": "r²SCAN+rVV10", "program": "dft", "energy_above_hull_meV_per_atom": 108, "magnetic_order": "none"}, "notes_on_the_results": {"notes": ["The parameters are for atoms at rest. Velocities are for the γ ray of 77.3 keV. The splitting has the sign of eQVzz, for the ground level's tabulated quadrupole moment Q of +547 mb (Stone, IAEA, INDC(NDS)-0833, 2021). A site's number counts its element's sites in the structure's order.", "At Au1 the isomer shift comes out as +3.91 mm/s.", "At Au2 the isomer shift comes out as +6.42 mm/s.", "By Löwdin's projections in the DFT code, Au1's d orbitals hold 9.69 electrons, and dxy + dx²−y² − (dxz + dyz)/2 − dz² is −0.03, with z along the axis of Vzz; Au2's d orbitals hold 9.74 electrons, and dxy + dx²−y² − (dxz + dyz)/2 − dz² is +0.02, with z along the axis of Vzz. These counts move charge from anions to cations, so they compare only between sites with like neighbours, and to about 0.03 electron. A positive imbalance makes Vzz more positive, but uneven p orbitals, which aren't counted, often outweigh it.", "The isomer shift is against a source in Pt, from the density at the nucleus by a straight line that is fitted to the measured shifts of 12 sites. It misses those by nearly a fifth of their range, so the shift isn't given as a value."]}, "run_times": {"this_property": ["r²SCAN+rVV10 single point with electric field gradients (10 atoms, 1,512 k-points): 78 s on 16 vCPUs (Intel Xeon).", "r²SCAN+rVV10 single point with electric field gradients on a coarser k-mesh as a check (10 atoms, 588 k-points): 4.0 min on 4 vCPUs (Intel Xeon).", "r²SCAN+rVV10 single point (10 atoms, 384 k-points): 23 s on 16 vCPUs (AMD EPYC).", "Together these used 43 vCPU-minutes."]}}